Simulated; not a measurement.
{"formula": "Nb12AuAl3", "space_group": "Pmmm", "property": "Bader charges", "method": {"name": "r²SCAN, with Bader's analysis of the density", "program": "our DFT code", "known_error": "In our tests on over 100 crystals, our DFT code's and VASP's mean charges of an element differed by 0.01 e in the median, and by about 0.3 e at most, in perchlorates, where our DFT code's match a calculation with all the electrons."}, "notes": ["Sites are numbered by element in the order of the structure's list, and are given only where an element's atoms differ by 0.05 e or more.", "A Bader charge is not an oxidation state: in a salt it's usually smaller, and in an alloy it also counts how the atoms share the space.", "Our own script averages the atoms' charges, and gives any maximum of the density on a bond between two like atoms of a non-metal or metalloid to those atoms.", "Electrons between the atoms, as in an electride, count as an atom's unless the density has a maximum there.", "The values leave out spin–orbit coupling."], "values": {"mean_charges_e": {"Nb": 0.2, "Au": -1.81, "Al": -0.21}, "charges_of_unlike_sites_e": {"Nb1": 0.35, "Nb2": 0.1, "Nb3": 0.3, "Nb4": 0.11, "Nb5": 0.19, "Al1": -0.32, "Al2": -0.16}, "mean_basin_volumes_Å3": {"Nb": 17.6, "Au": 22.6, "Al": 15.4}}, "structure": {"cell": {"a": 5.183, "b": 5.207, "c": 10.374}, "sites": [["Nb", "2m", 0, 0.251, 0], ["Nb", "2n", 0, 0.2455, 0.5], ["Nb", "2s", 0.5, 0, 0.1224], ["Nb", "2s", 0.5, 0, 0.3713], ["Nb", "4x", 0.2463, 0.5, 0.2514], ["Au", "1f", 0.5, 0.5, 0], ["Al", "1h", 0.5, 0.5, 0.5], ["Al", "2q", 0, 0, 0.2509]], "relaxed_in": "r²SCAN", "starting_structure": "a calculated one from the Alexandria database"}, "ground_state": {"method": "r²SCAN", "program": "our DFT code", "energy_above_hull_meV_per_atom": 23, "magnetic_order": "none"}, "run_times": {"this_property": ["Our DFT code, r²SCAN single point with Bader charges (16 atoms, 320 k-points): 18 s on 16 vCPUs (AMD EPYC)."]}}